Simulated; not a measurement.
{"material": "amorphous Ta₈₆Zr₁₄ oxide", "family": "amorphous high-κ oxides", "design": {"base": "Ta", "second": "Zr", "second_percent": 14, "third": null, "third_percent": 0, "fourth": null, "fourth_percent": 0, "nitrogen": 0}, "nominal_atomic_percent": {"O": 70.85, "Ta": 25.07, "Zr": 4.08}, "method": "One cell of this glass, which learned potentials quenched from the melt and DFT then relaxed. One cell's values scatter about the glass's. Springs kept the hot anions from pairing. So fast a quench leaves more disorder than a real glass has, and the composition may really crystallise or unmix. VASP then calculated the cells in r²SCAN+rVV10 at one k-point, without spin. A cell counts as relaxed if no force is over 0.15 eV/Å. A learned potential proposes how the ions follow a strain or a field, and directions in which it slides are pinned. That can leave one cell's modulus a fifth too high. The moduli are Voigt's averages, an upper bound. Neighbours are counted within 1.32 times the cation's usual distance to its three nearest anions, and their means are over the cations. The mean bond length averages each kind of bond's median. The formation energy is from the elements' crystals and molecules, whose runs had their own cutoff and k-meshes, with no correction. The electrons' responses are plain r²SCAN's. The spectrum is of independent electrons on a finer mesh, with the empty bands raised by HSE06's shift. Tauc's line is fitted where α is 30,000 to 200,000 per cm, and no gap is given where it ends well below the cells' lowest transitions. The index is at 633 nm, from ε∞ in a finite field, with that spectrum's dispersion.", "check_against_measurements": {"summary": "Against measurements on dense films and bulk glasses of oxides and oxynitrides, this method's mean error, and its root-mean-square error in a change, were: density 1% low and 5% (45 cases); Young's modulus 18% low and 21% (29 cases); index 1% high and 3% (34 cases); dielectric constant κ 3% low and 37% (76 cases); Tauc gap 13% low and 23% (31 cases, and 1 with no value). Over amorphous materials of all sorts, they were 1% high and 2% for 50 bond lengths, and 1% high and 13% for 53 coordination numbers. No formation energy or thermal conductivity was compared.", "properties": {"density": {"bar": "met", "least_change_taken_as_resolved": "12%"}, "Young's modulus": {"bar": "missed, with an error in a change of 21% (23% among films), against a bar of 11% and 64% for predicting no change", "least_change_taken_as_resolved": "26%"}, "refractive index": {"bar": "missed, with an error in a change of 4.1% among films, against a bar of 3.5% and 19% for predicting no change", "least_change_taken_as_resolved": "7%"}, "dielectric constant κ": {"bar": "missed, with an error in a change of 37% (45% among films), against a bar of 15% and 90% for predicting no change", "least_change_taken_as_resolved": "57%"}, "Tauc gap": {"bar": "missed, with an error in a change of 23%, against a bar of 9% and 39% for predicting no change", "least_change_taken_as_resolved": "26%"}, "mean bond length": {"bar": "missed, with an error in a change of 2.7% among films, against a bar of 2% and 22% for predicting no change", "least_change_taken_as_resolved": "4%"}, "mean coordination number": {"bar": "missed, with an error in a change of 13% (15% among films), against a bar of 10% and 69% for predicting no change", "least_change_taken_as_resolved": "17%"}}}, "atoms_in_the_cell": {"O": 73, "Ta": 26, "Zr": 4}, "density_g_per_cm3": 7.27, "youngs_modulus_gpa": 80.36, "mean_coordination": 5.5, "mean_bond_length_angstrom": 1.967, "formation_energy_ev_per_atom": -3.097, "static_dielectric_constant": 19.466, "refractive_index": 2.113, "tauc_gap_ev": 4.738, "bulk_modulus_gpa": 54.41, "shear_modulus_gpa": 32.045, "electronic_dielectric_constant": 4.283, "hse06_gap_between_levels_at_gamma_ev": 4.497, "failures": [], "structure_from_the_learned_potential": {"cubic_cell_side_angstrom": 11.351, "positions_angstrom": {"O": [[5.701, 1.263, 10.699], [11.297, 8.734, 7.571], [7.225, 5.309, 6.052], [5.685, 3.102, 3.007], [4.158, 2.297, 0.988], [9.544, 7.23, 1.314], [2.841, 3.269, 7.546], [0.552, 2.353, 1.677], [8.322, 9.352, 0.542], [5.913, 7.91, 10.967], [4.257, 1.656, 5.694], [3.005, 3.326, 3.667], [5.066, 0.286, 8.326], [11.006, 0.15, 6.63], [3.593, 7.139, 0.342], [3.715, 3.902, 9.965], [7.984, 7.617, 9.728], [10.843, 0.101, 0.465], [6.784, 0.746, 5.13], [2.476, 4.483, 1.208], [4.136, 10.522, 10.784], [1.288, 4.192, 5.552], [7.986, 4.733, 2.625], [2.768, 1.131, 9.635], [8.624, 4.878, 8.821], [0.224, 5.233, 2.713], [2.073, 6.666, 4.549], [4.38, 5.77, 2.854], [10.122, 4.095, 0.285], [7.772, 3.199, 4.604], [7.892, 5.509, 11.287], [0.715, 0.024, 3.449], [1.188, 3.89, 10.477], [5.707, 9.76, 1.421], [5.625, 9.851, 5.739], [6.626, 3.538, 9.541], [1.652, 1.652, 5.464], [9.442, 2.386, 9.517], [6.898, 9.911, 9.217], [10.828, 7.36, 3.934], [2.804, 10.918, 1.7], [0.779, 6.256, 0.519], [6.588, 7.219, 1.861], [0.871, 8.742, 2.095], [6.378, 3.058, 7.075], [5.189, 4.637, 0.686], [5.306, 7.424, 5.064], [7.19, 9.591, 3.735], [7.411, 3.002, 0.436], [10.632, 8.746, 10.496], [11.196, 6.577, 6.3], [9.447, 2.378, 6.58], [3.646, 8.529, 2.8], [7.857, 7.069, 4.315], [7.001, 8.011, 7.198], [9.427, 10.74, 2.549], [4.481, 8.946, 8.615], [8.166, 0.288, 10.666], [2.43, 10.911, 7.318], [7.942, 0.871, 7.847], [9.517, 1.987, 2.816], [10.152, 11.014, 9.048], [9.958, 4.825, 4.803], [4.867, 0.247, 3.14], [5.589, 6.242, 8.711], [9.011, 8.947, 5.699], [1.856, 9.665, 9.576], [4.045, 4.81, 5.607], [1.617, 6.776, 9.398], [0.784, 9.443, 5.03], [0.468, 2.139, 8.372], [3.001, 10.613, 4.665], [6.982, 0.699, 1.867]], "Ta": [[9.651, 10.494, 10.758], [8.192, 5.209, 4.421], [11.23, 7.128, 1.983], [3.922, 6.314, 4.564], [10.745, 8.352, 5.721], [10.805, 0.764, 2.296], [7.63, 10.332, 2.122], [0.517, 4.072, 1.029], [6.992, 8.46, 5.353], [2.225, 9.838, 3.011], [2.949, 3.05, 5.612], [4.943, 0.057, 4.922], [1.336, 11.212, 5.87], [6.185, 8.046, 8.934], [2.092, 2.734, 9.16], [7.81, 7.294, 0.225], [10.134, 1.352, 8.019], [8.597, 3.853, 10.436], [5.304, 3.218, 10.853], [0.641, 8.373, 9.257], [7.581, 2.091, 6.128], [6.76, 0.351, 9.244], [0.373, 5.554, 4.791], [4.165, 3.829, 2.274], [3.578, 10.595, 9.012], [4.971, 7.967, 1.386]], "Zr": [[6.855, 4.911, 7.917], [7.63, 2.755, 2.451], [2.626, 5.693, 10.839], [4.718, 0.263, 1.043]]}}, "structure_relaxed_by_dft": {"cubic_cell_side_angstrom": 11.252, "positions_angstrom": {"O": [[5.72, 1.367, 10.352], [0.086, 8.647, 7.647], [6.659, 5.165, 5.645], [5.711, 3.237, 2.975], [4.331, 2.286, 0.969], [9.553, 7.05, 1.371], [2.701, 3.066, 7.453], [0.591, 2.295, 1.415], [8.415, 9.302, 1.166], [6.015, 7.875, 10.802], [4.208, 1.64, 5.56], [2.972, 3.254, 3.569], [4.928, 0.278, 7.972], [10.84, 0.078, 6.589], [3.606, 7.247, 0.331], [3.704, 3.752, 9.775], [8.509, 8.295, 10.124], [10.412, 11.116, 0.609], [6.756, 0.702, 5.012], [2.454, 4.363, 1.18], [4.7, 10.412, 10.387], [1.192, 4.11, 5.479], [7.934, 4.822, 2.494], [2.799, 1.063, 9.728], [8.504, 4.93, 8.42], [0.174, 5.144, 2.713], [1.976, 6.598, 4.508], [4.34, 5.753, 2.854], [10.018, 4.182, 0.071], [7.831, 3.111, 4.458], [7.855, 5.706, 10.868], [0.892, 0.001, 3.2], [1.217, 3.959, 10.305], [5.768, 9.683, 1.459], [5.646, 9.777, 5.949], [6.53, 3.799, 9.315], [1.55, 1.608, 5.292], [9.174, 2.343, 9.401], [6.7, 9.546, 8.567], [10.706, 7.325, 3.972], [3.024, 10.708, 1.383], [0.898, 6.191, 0.579], [6.556, 7.121, 1.885], [1.05, 8.661, 2.157], [6.432, 3.075, 6.956], [4.9, 4.776, 0.517], [5.164, 7.422, 5.186], [7.009, 9.43, 3.902], [7.275, 3.202, 0.295], [10.936, 8.596, 10.687], [11.09, 6.512, 6.355], [9.418, 2.306, 6.561], [3.742, 8.442, 2.905], [7.807, 7.087, 4.408], [6.798, 7.346, 7.345], [9.302, 10.99, 3.099], [4.079, 8.761, 8.353], [7.788, 11.022, 10.482], [2.331, 10.889, 7.296], [7.838, 0.728, 7.723], [9.52, 2.21, 2.46], [9.998, 10.791, 9.059], [9.718, 4.857, 4.905], [4.83, 0.158, 3.117], [5.162, 6.083, 8.766], [8.827, 8.822, 6.031], [1.984, 9.664, 9.711], [3.868, 4.78, 5.604], [1.871, 6.692, 9.379], [0.653, 9.382, 5.039], [0.407, 1.93, 8.524], [2.981, 10.463, 4.676], [6.918, 0.8, 1.79]], "Ta": [[9.372, 9.956, 10.619], [7.987, 5.208, 4.316], [0.007, 7.071, 2.031], [3.829, 6.31, 4.558], [10.613, 8.283, 5.86], [10.731, 0.799, 2.17], [7.633, 10.397, 2.481], [0.46, 4.092, 0.918], [6.895, 8.343, 5.592], [2.356, 9.882, 2.865], [2.855, 3.017, 5.501], [4.927, 0.015, 4.922], [1.279, 11.09, 5.795], [5.641, 7.93, 8.893], [2.062, 2.655, 9.13], [7.862, 7.325, 0.4], [9.992, 1.193, 8.01], [8.483, 3.967, 10.079], [5.36, 3.245, 10.67], [0.874, 8.266, 9.318], [7.593, 2.061, 6.018], [6.58, 0.087, 8.997], [0.252, 5.506, 4.788], [4.145, 3.837, 2.223], [3.494, 10.62, 8.908], [4.954, 7.95, 1.451]], "Zr": [[6.632, 5.094, 7.638], [7.616, 2.823, 2.302], [2.896, 5.56, 10.787], [4.924, 0.267, 0.906]]}}, "run_times": ["melt and quench on the learned potential PET-MAD-S 1.6 (with VASP's single points, to correct its pressure), 6 runs (96 to 103 atoms): 4,244 to 11,401 s each on 4 vCPUs (AMD EPYC, Intel Xeon).", "r²SCAN+rVV10 relaxation in VASP, 6 runs (96 to 103 atoms): 446 to 4,885 s each on 16 vCPUs (AMD EPYC).", "r²SCAN response to a field in VASP, 4 runs (96 to 103 atoms): 1,501 to 3,573 s each on 16 vCPUs (AMD EPYC, Intel Xeon).", "r²SCAN+rVV10 force constants in VASP, 4 runs (96 to 103 atoms): 532 to 1,486 s each on 16 vCPUs (AMD EPYC, Intel Xeon).", "r²SCAN+rVV10 elastic constants in VASP, 5 runs (96 to 103 atoms): 953 to 1,668 s each on 16 vCPUs (AMD EPYC).", "HSE06 levels in VASP, 4 runs (96 to 103 atoms): 275 to 493 s each on 16 vCPUs (AMD EPYC, Intel Xeon).", "r²SCAN optical spectrum in VASP, 4 runs (96 to 103 atoms): 546 to 1,001 s each on 16 vCPUs (AMD EPYC, Intel Xeon).", "r²SCAN response to a field in VASP (again, by damped steps, as the Born charges had missed their sum rule) (103 atoms): 3,042 s on 16 vCPUs (AMD EPYC).", "r²SCAN+rVV10 elastic constants in VASP, with no result: 953 s on 16 vCPUs (Intel Xeon)."]}